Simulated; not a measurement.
{"formula": "ZrRhCuSn", "space_group": "F-43m", "property": "optical response and colour of a metal", "method": {"name": "r²SCAN", "program": "dft", "known_error": "In our tests on 21 metals, its reflectance near 633 nm missed the measured one by 4 percentage points in the median, but by 19 to 28 in copper, TiN and AuAl₂, and in an earlier test by 38 in VN."}, "notes": ["The spectrum is that of independent particles, without local fields or spin–orbit coupling. The free electrons' damping isn't calculated, but taken as 0.1 eV. The transitions between bands are smeared by 0.1 eV, and their lifetimes, which would smooth peaks and dips, are left out.", "A reflectance is a flat surface's at normal incidence, and the colour is that of its mirror reflection in daylight. They and ε are means over polarisations. The film is free-standing and has that mean ε, and the sunlight is AM1.5G. The sphere is far smaller than the wavelength, and a value for a range is a mean over photon energy. The dip is the lowest clear local minimum from 390 to 750 nm, and its place is only rough.", "r²SCAN puts the filled d bands of Cu too high, so any transitions from them begin too low, in a true metal by some tenths of an eV."], "caution": "Some of these results are doubtful; see the notes after them.", "values": {"unscreened_plasma_energy_of_free_electrons_eV": null, "lowest_plasmon_eV": null, "interband_onset_eV": 0.98, "reflectance_percent": {"450 nm": 48, "550 nm": 49, "633 nm": 45, "650 nm": 46}, "permittivity_at_633_nm": {"ε1": 8.9, "ε2": 16}, "dip_in_reflectance": {"wavelength_nm": 410, "reflectance_percent": 42}, "interband_ε2": {"0.5 eV": 0.01, "0.75 eV": 0.02, "1 eV": 1.7, "1.25 eV": 48, "1.5 eV": 39, "2 eV": 16, "3 eV": 14, "5 eV": 11}, "colour_CIELAB": {"L*": 75, "a*": -2, "b*": 0, "C*": 2}, "sunlight_absorbed_by_an_opaque_piece_percent": 47, "daylight_through_a_10_nm_film_percent": 23, "absorption_of_a_small_sphere_in_water_um2_per_um3": {"400 to 700 nm": 11, "700 to 1350 nm": 2.5}, "mean_interband_ε2_from_800_to_2500_nm": 18}, "structure": {"cell": {"a": 6.445}, "sites": [["Zr", "4a", 0, 0, 0], ["Rh", "4c", 0.25, 0.25, 0.25], ["Cu", "4d", 0.75, 0.75, 0.75], ["Sn", "4b", 0.5, 0.5, 0.5]], "relaxed_in": "r²SCAN", "starting_structure": "a calculated one from the Open Quantum Materials Database"}, "ground_state": {"method": "r²SCAN", "program": "dft", "energy_above_hull_meV_per_atom": 58, "magnetic_order": "none"}, "notes_on_the_results": {"notes": ["In this method it is a semimetal, whose few free carriers depend on how the Fermi level is smeared. Their plasma energy comes out about 1.3 eV, which is too rough to count as a value, and the plasmon gets none either.", "Up to 8 eV, the mean ε₂ of the transitions between bands has local peaks of 47 at 1.4 eV and 19 at 3.8 eV. It first reaches 1 at 0.98 eV.", "Between 0.5 and 5 eV, a small sphere of it in water absorbs with its most prominent peak at 2.94 eV, where its cross-section for each volume is 16 μm² per μm³ and ε is 5.4 + 15i. By 5 eV that cross-section has risen further, to 47. The sphere's plasmon needs ε₁ near −3.5 and a small ε₂."]}, "run_times": {"this_property": ["r²SCAN single point with independent-particle optics (4 atoms, 1,024 k-points, 63 bands, k·p interpolation between the k-points): 29 s on 4 vCPUs (AMD EPYC)."]}}